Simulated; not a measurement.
{"formula": "Na2UGeO6", "space_group": "P4_2/m", "property": "effective masses", "method": {"name": "r²SCAN without spin–orbit coupling or phonons, as the bare bands' conductivity masses, averaged over each edge's carriers at 300 K", "program": "The DFT code and BoltzTraP2 26.3.1"}, "notes": ["A carrier's mass is the harmonic mean over directions.", "The distance to the next band is the least at one k-point, among the states within 0.1 eV of the edge.", "A density-of-states mass gives the effective density of states at 300 K, and can lie under the conductivity mass where a band isn't parabolic.", "Values are capped at 50 mₑ. A heavier mass is only rough, and the interpolation's noise can make it far too light.", "In reality an actinide's 5f bands are much changed by spin–orbit coupling and by correlation, which are left out, so the figures for any edge that is made of them are only a rough guide.", "Coordinates of k are in the reciprocal axes of the conventional cell.", "The remaining notes are on the crystal's structure and ground state.", "Where empty 5f levels set the gap, that in r²SCAN can be far narrower than a hybrid functional's, and we haven't tested it against measurement.", "With spin–orbit coupling a gap in r²SCAN is usually too narrow, so it needn't be nearer the real one than the gap without."], "caution": "Some of these results are doubtful; see the notes after them.", "structure": {"cell": {"a": 5.394, "c": 9.616}, "sites": [["Na", "2c", 0, 0.5, 0], ["Na", "2e", 0, 0, 0.25], ["U", "2d", 0, 0.5, 0.5], ["Ge", "2f", 0.5, 0.5, 0.25], ["O", "4j", 0.2002, 0.1595, 0], ["O", "8k", 0.2698, 0.341, 0.345]], "relaxed_in": "r²SCAN", "starting_structure": "a calculated one from the Open Quantum Materials Database"}, "values": {"electron_mass_mₑ": "over 50", "electron_masses_by_direction_mₑ": {"in the ab plane": "over 50", "along c": "over 50"}, "electron_density_of_states_mass_mₑ": 38, "effective_density_of_conduction_states_at_300_K_per_cm3": 5.8e+21, "conduction_bottom_at": "M", "distance_to_the_next_conduction_band_eV": 0.0, "hole_mass_mₑ": 5.4, "hole_masses_by_direction_mₑ": {"in the ab plane": 6.1, "along c": 4.4}, "hole_density_of_states_mass_mₑ": 10, "effective_density_of_valence_states_at_300_K_per_cm3": 8.4e+20, "valence_top_at": "near k = (0.2, 0.09, 0.5)", "distance_to_the_next_valence_band_eV": 0.0}, "ground_state": {"method": "r²SCAN", "program": "dft", "energy_above_hull_meV_per_atom": 0, "magnetic_order": "none"}, "notes_on_the_results": {"notes": ["Electrons, whose edge lies at M: 220 mₑ in the ab plane and 490 along c, with a harmonic mean of 270. Their density-of-states mass, with all bands and valleys, is 37.7 mₑ. At the edge's own wavevector, the next band lies 0.02 eV higher. Among the states within 0.1 eV of the edge, that vertical distance falls to zero.", "With spin–orbit coupling the conduction bottom is at Γ, so the electrons' masses may differ from these.", "With spin–orbit coupling the valence top is at Γ, so the holes' masses may differ from these."], "on_the_method": {"known_error": "We have no test on bands as narrow as its electrons' and holes', whose masses depend strongly on the functional, and whose real carriers often hop as small polarons."}}, "run_times": {"this_property": ["r²SCAN single point with band energies, 5 runs (20 atoms, 36 k-points): from 6 s (bands at 36 k-points) to 29 s (bands at 320 k-points) on 16 vCPUs (AMD EPYC), summing to 90 s.", "r²SCAN single point with band energies (20 atoms, 36 k-points, bands at 1 k-point): 8 s on 4 vCPUs (AMD EPYC).", "BoltzTraP2, band interpolation and Boltzmann transport (20 atoms, 10 bands, 357 irreducible k-points): 5 s on 4 vCPUs (Intel Xeon).", "Together these used 25 vCPU-minutes."]}}